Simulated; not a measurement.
{"formula": "DyPt2Si2", "space_group": "P4/nmm", "property": "relaxed structure and formation energy", "method": {"name": "r²SCAN", "program": "our DFT code", "known_error": "On compounds of trivalent lanthanides with 4f in the core in our tests, it missed measured volumes by 1.5% and five formation enthalpies by 0.1 eV per atom on average. Its competing phases and elements may have used one too. Put on one zero, their energies agreed within 0.13 meV per atom in nine of ten, but about one magnetic run in fifty ended in another state."}, "notes": ["A learned potential took the relaxation's first steps, and DFT finished it. No distortion of lower symmetry was looked for, except any that an order of spins or orbitals brings, so the crystal may be unstable against one.", "The values with spin–orbit coupling rest on a further run, with no atom moved. All the others leave it out. In our tests on six compounds, our DFT code and VASP differed by 0.01 eV per atom on average in the coupling's effect on the formation energy. The coupling's change in the states at the Fermi level is from a coarse mesh of k-points, which in our tests left it up to 0.06 per eV per atom off.", "The hull is built from a list of measured and predicted phases of these elements, in the same method. Most of those were relaxed by a learned potential and then loosely by DFT, which in a few left the potential's cell as it was.", "The states at the Fermi level are averaged over about 0.1 eV.", "A label such as Pt1 counts that element's sites, in the structure's order.", "The formation energy is relative to hcp Dy (taken without spin, though weak 5d moments would lower it by about 20 meV per atom), fcc Pt and diamond Si.", "Dy is calculated as trivalent, with its 4f electrons held in the core, so their moment and levels are left out. Its PAW file is pslibrary's, regenerated with an added f projector that was set by agreement with VASP.", "Holding 4f in the core leaves false steps in formation energy from one lanthanide to the next. The energy above the hull mostly cancels these steps. A frozen 4f shell overstates the lanthanides' contraction. In our r²SCAN tests against measured cells, insulators' volumes were typically 2% too large with Pr or Nd and 1 to 2% too small with Dy to Tm, against 0.5% too large with Y, La or Lu.", "Its values with spin–orbit coupling are our DFT code's without it, plus the changes that VASP finds in r²SCAN, since our DFT code can't add it with our PAW files that hold 4f electrons in the core."], "structure": {"origin_choice": 2, "cell": {"a": 4.164, "c": 9.848}, "sites": [["Dy", "2c", 0.25, 0.25, 0.253], ["Pt", "2a", 0.75, 0.25, 0], ["Pt", "2c", 0.25, 0.25, 0.6245], ["Si", "2b", 0.75, 0.25, 0.5], ["Si", "2c", 0.25, 0.25, 0.866]], "relaxed_in": "r²SCAN", "before_relaxation": {"source": "a calculated one from the Materials Project", "space_group": "P4/nmm", "origin_choice": 2, "cell": {"a": 4.16, "c": 9.873}, "sites": [["Dy", "2c", 0.25, 0.25, 0.2542], ["Pt", "2a", 0.75, 0.25, 0], ["Pt", "2c", 0.25, 0.25, 0.6245], ["Si", "2b", 0.75, 0.25, 0.5], ["Si", "2c", 0.25, 0.25, 0.8655]]}}, "values": {"formation_energy_eV_per_atom": -1.174, "energy_above_hull_meV_per_atom": 0, "band_gap_eV": 0.0, "states_at_fermi_level_per_eV_per_atom": 0.44, "unenhanced_sommerfeld_coefficient_mJ_per_K2_per_mol_of_atoms": 1.04, "density_g_per_cm3": 11.84, "volume_Å3_per_atom": 17.07, "magnetic_order_without_4f_moments": "none", "formation_energy_with_spin_orbit_eV_per_atom": -1.144, "band_gap_with_spin_orbit_eV": 0.0, "states_at_fermi_level_with_spin_orbit_per_eV_per_atom": 0.45, "dimensions_of_bonding": 3, "is_polar": false, "nearest_neighbours_Å": {"Pt–Si": 2.38, "Dy–Si": 3.17}, "neighbours": {"Dy": "8 Si (4 at 3.17 and 4 at 3.20 Å) and 8 Pt (4 at 3.18 and 4 at 3.25 Å) [1 more Si at 3.81 Å]", "Pt1": "4 Si at 2.46 Å, 4 Pt at 2.94 Å and 4 Dy at 3.25 Å", "Pt2": "5 Si (1 at 2.38 and 4 at 2.42 Å) and 4 Dy at 3.18 Å", "Si1": "4 Pt at 2.42 Å, 4 Si at 2.94 Å and 4 Dy at 3.20 Å", "Si2": "5 Pt (1 at 2.38 and 4 at 2.46 Å) and 4 Dy at 3.17 Å"}, "lowest_mixture_of_other_formulas": [{"formula": "Dy3Pt4Si6", "space_group": "P2_1/m", "share_of_atoms": 0.52, "formation_energy_eV_per_atom": -1.108, "structure_is_by_analogy": true}, {"formula": "DyPt3Si2", "space_group": "C2/m", "share_of_atoms": 0.48, "formation_energy_eV_per_atom": -1.117, "structure_is_from": "Alexandria"}], "energy_above_that_mixture_meV_per_atom": -61}, "notes_on_the_results": {"notes": ["Learned potentials relaxed some other structures of this formula and put them higher, and DFT didn't calculate them. The nearest is in space group I4/mmm, and is estimated to lie about 70 meV per atom higher.", "The relaxed crystal is itself among the listed phases, one from the Materials Project, and the Materials Project or the COD lists a sample in its space group.", "No lower state came from starting with parallel or opposed spins."]}, "run_times": {"relaxation_and_ground_state": ["The learned potential PET-OMat, first guess at the structure, which DFT may not use (10 atoms): 12 s on 4 vCPUs (AMD EPYC).", "Our DFT code, r²SCAN single point, 10 runs: from 10 s (10 atoms, 64 k-points, spin-polarised) to 37 s (20 atoms, 98 k-points, spin-polarised, light settings) on 4 vCPUs (AMD EPYC), summing to 2.5 min.", "Our DFT code, r²SCAN single point, 2 runs (20 atoms, spin-polarised, light settings): 11 s (100 k-points) and 14 s (108 k-points) on 16 vCPUs (AMD EPYC).", "Our DFT code, r²SCAN relaxation (10 atoms, 256 k-points, 5 steps): 7 s on 16 vCPUs (AMD EPYC).", "Our DFT code, r²SCAN single point with band energies (10 atoms, 256 k-points, bands at 144 k-points): 11 s on 16 vCPUs (AMD EPYC)."]}}